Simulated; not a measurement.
{"formula": "BaS", "space_group": "Fm-3m", "property": "the electronic and static permittivities, Born charges and optical vibrations at Γ", "method": {"name": "the dielectric response, starting from the crystal as relaxed in revPBE+D3", "program": "our DFT code", "run_in": "revPBE+D3", "as_run": ["Our DFT code calculated the response to a field and the vibrations at Γ by perturbation theory in revPBE+D3, for the relaxed crystal."], "by_quantity": ["birefringence: revPBE+D3, of the electrons alone, at long wavelengths; in size", "refractive index: revPBE+D3, of the electrons alone, at long wavelengths"], "in_general": "Perturbation theory gives the electronic permittivity and, except in most magnets, the Born charges. Where it can't take the ground state's functional, another stands in. Harmonic vibrations give the ions' part. Against measurements, r²SCAN's electronic permittivity was typically 5% off (HSE06's 2%), at worst 31% high or 66% low, and the top frequency 3%. Across 120 crystals, r²SCAN's static permittivity was typically 4% off below 20, and 21% above. Our DFT code gives the electrons' response and force constants. A repeat uses VASP. Our own scripts take slopes where runs give only forces or Berry phases, impose symmetry and sum rules, find the modes, and apply Gonze and Lee's formulas."}, "notes": ["Our DFT code calculated the response to a field and the vibrations at Γ by perturbation theory in revPBE+D3, for the relaxed crystal."], "structure": {"cell": {"a": 6.36}, "sites": [["Ba", "4a", 0, 0, 0], ["S", "4b", 0.5, 0.5, 0.5]], "relaxed_in": "revPBE+D3", "starting_structure": "a measured one from the Crystallography Open Database"}, "values": {"electronic_permittivity": 4.73, "static_permittivity": 14.1, "refractive_index": 2.176, "birefringence": 0, "lowest_optical_vibration_at_Γ_in_cm⁻¹": 147, "highest_vibration_at_Γ_without_the_longitudinal_shift_in_cm⁻¹": 147, "highest_vibration_at_Γ_with_the_longitudinal_shift_in_cm⁻¹": 253}, "notes_on_the_results": {"notes": ["Electronic permittivity ε∞, with the ions held: 4.73. Well below the gap and above the vibrations, the mean gives a refractive index of 2.176.", "Born charges in e, as means over directions: Ba +2.62, S −2.62.", "Static permittivity, with the ions free and the cell held: 14.1. The ions' part comes from the vibration at 147 cm⁻¹, whose kinetic energy is 81% S and 19% Ba.", "Optical vibrations at Γ, without the longitudinal shift, in cm⁻¹: 147* (×3). Those marked * are infrared-active. With the field that a long polar wave brings, the highest frequency in any direction is 253 cm⁻¹."]}, "run_times": {"this_calculation": ["Our DFT code, revPBE+D3 DFPT Γ-point phonons, permittivity and Born charges with their ground state (2 atoms, 6×6×6 k-mesh, 6×6×6 k-mesh for the field's response in a reduced basis): 9 s on 4 vCPUs (Intel Xeon)."]}}